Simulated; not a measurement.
{"material": "ZnO with Mg on 50% of the cation sites, as a (0001) film at +1% biaxial strain", "series": ["ZnO with n Mg on cation sites, in a cell of 48 formula units, as a film at +1% strain: the number n changes", "ZnO with 24 Mg on cation sites, in a cell of 48 formula units, as a film: the strain changes"], "method": "Plane-wave PAW DFT in our DFT code, with static nuclei, in a neutral periodic cell of 48 formula units, Zn24Mg24O48. Structures were searched with the learned potential PET-MAD, which also proposed the steps, and relaxed on r²SCAN+rVV10's forces at the k-point (¼, ¼, ¼). Values in r²SCAN, PBEsol and LDA are each relaxed again in that functional, on its own lattice, and HSE06's are single points on the r²SCAN+rVV10 structures. Energies, gaps and charges are taken on four k-points that include Γ, after a search for lower electronic states, which also tries spin in the main method, and in the others if the gap is narrow. A gap is between the last filled and the first empty level there, a defect's included. The smooth cutoff is centred at 570 eV, or 510 eV in HSE06. The film is a bulk cell with no surfaces, whose plane is held at this strain from the same composition's stress-free wurtzite phase (positive is tensile). Its height is free. The cations are in one fixed quasi-random arrangement. Coordinations are Hoppe's effective ones, with their weighted bond lengths. The dopants' and vacancies' sites aren't searched again in the reversed state, so it can differ in energy. Uniform reversal is a climbing elastic band on which the columns of atoms along c are held in step. The atoms are otherwise free. A barrier is its top over the starting state. That top wasn't tested for a second unstable direction, so a lower way may lie beside it. The polarisation is half the charge that a reversal moves along c, by Berry phases. Those phases, and the images' and the reversed state's energies, are at (¼, ¼, ¼). The steepest slope is the field along c at which the band's own path would run downhill throughout. Nothing is relaxed in a field, so it only estimates the intrinsic coercive field. Real films switch by nuclei and moving walls, at lower fields. The free path holds no atoms, and its barrier depends on the cell's size. It was searched with PET-MAD, on which its way between the saddles rests. The other methods have only the saddle that is highest in the main one.", "known_errors": ["The checks against measurements give mean differences, for r²SCAN+rVV10 unless another method is named. Our marks were set beforehand. A value's is in brackets, and changes between compositions or stresses have to be within 50% of their size, with 80% going the right way.", "The polarisation, against the remanent one of AlScN, AlBN, AlYN, AlGdN, GaScN and ZnMgO films: 7% off on 15 values (mark 10%); the changes are 37% off; 6 of 6 go the right way. This met our marks.", "The steepest slope of a uniform reversal's energy against its polarisation, in stress-free cells, against alloy films' coercive fields: 4.0 times as large on 9 values (mark 50%). This missed our marks. In clamped AlScN it's 6 times. Films switch by nuclei and moving walls.", "That slope's relative changes, against those of coercive fields: the changes are 39% off; 12 of 14 go the right way. This met our marks.", "Barriers have no measured values. Other dopants weren't checked, nor the effects of vacancies.", "VASP's r²SCAN+rVV10 differs by 1% on 6 barriers (of 228 meV per formula unit on average).", "In undoped crystals, on 24 barriers (of 409 meV per formula unit on average), the differences from the RPA are 3% for r²SCAN+rVV10, 4% for r²SCAN, 8% for PBEsol, 4% for LDA and 2% for HSE06.", "The free path is searched twice, the second time harder, and the lower sound one is kept. ", "Our DFT code warns that the Berry phases' mesh is coarse, but 2×2×4 k-points changed 7 polarisations by 0.2% at most.", "Another quasi-random arrangement of the dopants changed 12 uniform barriers by 4% on average, and 19 meV per formula unit at most."], "starting_state": {"r²SCAN+rVV10": {"a_A": 3.28, "c_A": 5.069, "c_over_a": 1.546, "mean_u": 0.3915, "least_and_most_buckling_of_a_column_A": [0.54, 0.56], "volume_per_cation_site_A3": 23.61, "by_element": {"Zn": {"coordination": 4.0, "bond_A": 1.98, "bader_charge_e": 1.27}, "Mg": {"coordination": 4.0, "bond_A": 1.97, "bader_charge_e": 1.73}, "O": {"coordination": 4.0, "bond_A": 1.975, "bader_charge_e": -1.5}}, "mean_stress_in_the_plane_GPa": 1.9}, "gap_eV": {"r²SCAN+rVV10": 2.43, "HSE06": 3.67}}, "uniform_reversal": {"by the layered hexagonal structure": {"motion": "Each buckled layer flattens, and buckles the other way.", "barrier_meV_per_formula_unit": {"r²SCAN+rVV10": 115.0, "r²SCAN": 123.1, "PBEsol": 119.2, "LDA": 120.8, "HSE06": 151.6}, "polarisation_uC_per_cm2": {"r²SCAN+rVV10": 75.7, "r²SCAN": 75.8, "PBEsol": 75.9, "LDA": 77.6}, "steepest_slope_as_a_field_there_and_back_MV_per_cm": {"r²SCAN+rVV10": [16.1, 16.1], "r²SCAN": [16.7, 17.0], "PBEsol": [16.4, 16.4], "LDA": [16.8, 16.8]}, "reversed_state's_energy_meV_per_formula_unit": {"r²SCAN+rVV10": 0.0, "r²SCAN": 0.0, "PBEsol": 0.0, "LDA": 0.0}, "r²SCAN+rVV10": {"anions'_mean_travel_against_the_cations_A": 1.1, "effective_charge_of_an_anion_over_that_travel_e": -2.03, "images": {"charge_switched_uC_per_cm2": [0.0, 5.9, 13.5, 23.6, 37.1, 54.6, 75.8, 96.5, 114.2, 127.8, 137.9, 145.5, 151.4], "energy_meV_per_formula_unit": [0.0, 6.7, 23.0, 47.0, 75.3, 102.3, 115.0, 102.9, 75.6, 47.0, 23.1, 6.7, 0.0], "largest_force_left_eV_per_A": 0.03}}, "top": {"r²SCAN+rVV10": {"a_A": 3.28, "c_A": 4.528, "c_over_a": 1.381, "mean_u": 0.5001, "least_and_most_buckling_of_a_column_A": [0.0, 0.0], "volume_per_cation_site_A3": 21.09, "by_element": {"Zn": {"coordination": 3.6, "bond_A": 1.923, "bader_charge_e": 1.29}, "Mg": {"coordination": 4.1, "bond_A": 1.943, "bader_charge_e": 1.74}, "O": {"coordination": 3.8, "bond_A": 1.934, "bader_charge_e": -1.51}}, "mean_stress_in_the_plane_GPa": -18.0}, "gap_eV": {"r²SCAN+rVV10": 2.69, "HSE06": 3.97}}}}, "lowest_free_path_found": {"search": "PET-MAD relaxed 10 paths, towards 1 reversed state. The one that was kept, by its r²SCAN+rVV10 top, began as the route by the layered hexagonal structure, taken by single columns. It has 18 high summits in PET-MAD, of which r²SCAN+rVV10 refined 2.", "barrier_meV_per_formula_unit": {"r²SCAN+rVV10": 53.5, "r²SCAN": 50.3, "PBEsol": 48.6, "LDA": 53.7, "HSE06": 48.5}, "r²SCAN+rVV10": {"barrier_eV_per_cell": 2.57, "barrier_over_the_lowest_uniform_one": 0.47, "columns_at_the_top": {"under a fifth of the way": 9, "on their way": 1, "over four fifths of the way": 14}}, "top": {"r²SCAN+rVV10": {"a_A": 3.28, "c_A": 5.114, "c_over_a": 1.559, "mean_u": 0.5215, "least_and_most_buckling_of_a_column_A": [-0.59, 0.59], "volume_per_cation_site_A3": 23.82, "by_element": {"Zn": {"coordination": 3.9, "bond_A": 1.97, "bader_charge_e": 1.27}, "Mg": {"coordination": 4.0, "bond_A": 1.964, "bader_charge_e": 1.74}, "O": {"coordination": 3.9, "bond_A": 1.967, "bader_charge_e": -1.5}}, "mean_stress_in_the_plane_GPa": 0.2}, "gap_eV": {"r²SCAN+rVV10": 2.42, "HSE06": 3.71}}}, "changes": {"from": "ZnO with Mg on 50% of the cation sites, as a (0001) film at 0% biaxial strain", "the barrier to uniform reversal by the layered hexagonal structure, in meV per formula unit": {"r²SCAN+rVV10": -55.8, "r²SCAN": -54.2, "PBEsol": -51.6, "LDA": -56.4, "HSE06": -55.1, "methods_agree_on_the_sign": "yes"}, "the barrier on the lowest free path found, in meV per formula unit": {"r²SCAN+rVV10": -4.6, "r²SCAN": -3.7, "PBEsol": -4.0, "LDA": -4.7, "HSE06": -2.1, "methods_agree_on_the_sign": "yes"}, "the polarisation that reverses by the layered hexagonal structure, in μC/cm²": {"r²SCAN+rVV10": -4.9, "r²SCAN": -4.7, "PBEsol": -4.7, "LDA": -5.0, "methods_agree_on_the_sign": "yes"}}, "r²SCAN+rVV10_structure_at_the_top_by_the_layered_hexagonal_structure": {"cell_A": [[9.839, 0.0, 0.0], [0.0, 11.361, 0.0], [0.0, 0.0, 9.055]], "fractional_positions": {"Zn": "0.9991 0.9994 0.9731; 0.1675 0.2499 0.9742; 0.9998 0.9991 0.4733; 0.1663 0.2505 0.4718; 0.9991 0.1673 0.7230; 0.1676 0.4159 0.7239; 0.0011 0.6650 0.2197; 0.9998 0.4991 0.4714; 0.0004 0.6650 0.7269; 0.3334 0.1688 0.2217; 0.5008 0.4172 0.2216; 0.5006 0.2511 0.4739; 0.4996 0.9169 0.2209; 0.4992 0.9175 0.7246; 0.8313 0.2492 0.9768; 0.6661 0.9985 0.4727; 0.8321 0.2491 0.4675; 0.6656 0.1664 0.7239; 0.8328 0.4160 0.7236; 0.6664 0.5014 0.9741; 0.8338 0.9160 0.2216; 0.6670 0.5011 0.4710; 0.8345 0.7486 0.4731; 0.6687 0.6673 0.7235", "Mg": "0.9989 0.1659 0.2234; 0.1674 0.4155 0.2218; 0.0003 0.4983 0.9756; 0.1658 0.7498 0.9729; 0.1651 0.9171 0.2240; 0.1655 0.7492 0.4732; 0.1651 0.9177 0.7222; 0.3334 0.0011 0.9718; 0.5008 0.2517 0.9703; 0.3341 0.0020 0.4740; 0.3339 0.1678 0.7241; 0.5023 0.4173 0.7238; 0.3340 0.5004 0.9725; 0.4998 0.7504 0.9737; 0.3332 0.6666 0.2238; 0.3339 0.4999 0.4732; 0.5005 0.7512 0.4717; 0.3324 0.6668 0.7219; 0.6667 0.9992 0.9727; 0.6665 0.1662 0.2197; 0.8320 0.4160 0.2220; 0.8355 0.7489 0.9730; 0.6671 0.6673 0.2217; 0.8336 0.9173 0.7257", "O": "0.9986 0.9987 0.2253; 0.1671 0.2483 0.2253; 0.9997 0.1661 0.4628; 0.1667 0.4180 0.4608; 0.0005 0.0019 0.7213; 0.1646 0.2507 0.7208; 0.9997 0.1669 0.9835; 0.1690 0.4164 0.9850; 0.9996 0.4988 0.2124; 0.1675 0.7504 0.2251; 0.9996 0.6650 0.4758; 0.1683 0.9162 0.4715; 0.0004 0.4970 0.7347; 0.1668 0.7513 0.7211; 0.0019 0.6652 0.9710; 0.1675 0.9165 0.9748; 0.3320 0.0022 0.2248; 0.4988 0.2514 0.2110; 0.3348 0.1684 0.4865; 0.5002 0.4165 0.4869; 0.3315 0.9999 0.7212; 0.5021 0.2503 0.7333; 0.3338 0.1668 0.9595; 0.5000 0.4188 0.9586; 0.3350 0.5004 0.2249; 0.4985 0.7501 0.2243; 0.3336 0.6669 0.4743; 0.4996 0.9175 0.4731; 0.3324 0.5002 0.7208; 0.5009 0.7487 0.7212; 0.3329 0.6671 0.9715; 0.4983 0.9165 0.9725; 0.6680 0.9982 0.2128; 0.8328 0.2498 0.2255; 0.6642 0.1648 0.4586; 0.8340 0.4167 0.4642; 0.6661 0.0012 0.7326; 0.8320 0.2496 0.7188; 0.6658 0.1659 0.9849; 0.8318 0.4160 0.9814; 0.6653 0.4999 0.2261; 0.8353 0.7506 0.2132; 0.6672 0.6687 0.4597; 0.8320 0.9151 0.4880; 0.6694 0.5020 0.7191; 0.8337 0.7493 0.7331; 0.6662 0.6680 0.9856; 0.8336 0.9159 0.9595"}}, "run_times": ["one route's r²SCAN+rVV10 relaxations and elastic bands in our DFT code, with starts and steps from PET-MAD (96 atoms): 464 s on 8 vCPUs (AMD EPYC).", "a search for paths with PET-MAD, and its r²SCAN+rVV10 saddles in our DFT code, 2 runs (96 atoms): 1,501 to 3,473 s each on 16 vCPUs (Intel Xeon).", "r²SCAN+rVV10 single points in our DFT code, with a search for lower electronic states and Bader charges (96 atoms): 365 s on 16 vCPUs (AMD EPYC).", "the phases, bands and saddle relaxed again in r²SCAN, in our DFT code, with steps from PET-MAD (96 atoms): 377 s on 8 vCPUs (AMD EPYC).", "r²SCAN single points in our DFT code, with a search for lower electronic states (96 atoms): 113 s on 16 vCPUs (AMD EPYC 9755).", "the phases, bands and saddle relaxed again in PBEsol, in our DFT code, with steps from PET-MAD (96 atoms): 291 s on 8 vCPUs (AMD EPYC).", "PBEsol single points in our DFT code, with a search for lower electronic states (96 atoms): 51 s on 16 vCPUs (Intel Xeon).", "the phases, bands and saddle relaxed again in LDA, in our DFT code, with steps from PET-MAD (96 atoms): 542 s on 8 vCPUs (Intel Xeon).", "LDA single points in our DFT code, with a search for lower electronic states (96 atoms): 106 s on 16 vCPUs (Intel Xeon).", "HSE06 single points in our DFT code, with a search for lower electronic states (96 atoms): 29 s on one H100.", "r²SCAN+rVV10 single points in our DFT code, with a search for lower electronic states and Berry phases (96 atoms): 77 s on 16 vCPUs (AMD EPYC).", "r²SCAN single points in our DFT code, with a search for lower electronic states and Berry phases (96 atoms): 93 s on 16 vCPUs (AMD EPYC).", "PBEsol single points in our DFT code, with a search for lower electronic states and Berry phases (96 atoms): 230 s on 16 vCPUs (Intel Xeon).", "LDA single points in our DFT code, with a search for lower electronic states and Berry phases (96 atoms): 144 s on 16 vCPUs (AMD EPYC 9755)."]}